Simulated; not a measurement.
{"formula": "CaPa2Se6", "space_group": "C2/m", "property": "band gap", "method": {"name": "HSE06, without phonons or spin–orbit coupling, but for the values that name the coupling", "program": "dft", "known_error": "In our three tests on gaps that end in an empty f level, HSE06 without spin–orbit coupling lay 0 to 1.1 eV above the measured optical gap."}, "notes": ["HSE06's band edges were sought on its k-mesh, at points where the ground state's bands lie at or near their edges, and where its own levels pointed to a narrower gap. So a place that symmetry doesn't fix is usually taken from those bands, and is only rough.", "The change that spin–orbit coupling makes to the gap is from HSE06 made self-consistent with it.", "Coordinates of k are in the reciprocal axes of the conventional cell.", "The remaining notes are on the crystal's structure and ground state.", "Few compounds of Pa have been made, so a missing competing phase is likelier than usual."], "structure": {"cell": {"a": 7.251, "b": 12.308, "c": 7.287, "beta": 114.87}, "sites": [["Ca", "2a", 0, 0, 0], ["Pa", "4h", 0, 0.1684, 0.5], ["Se", "4i", 0.2254, 0, 0.7467], ["Se", "8j", 0.2224, 0.1782, 0.2711]], "relaxed_in": "r²SCAN+rVV10", "starting_structure": "a calculated one from the Alexandria database"}, "values": {"band_gap_eV": 2.33, "gap_type": "indirect, but nearly direct", "valence_top_at": "near k = (0.01, 0.23, 0)", "conduction_bottom_at": "Γ", "least_direct_gap_eV": 2.35, "least_direct_gap_at": "near k = (0.01, 0.23, 0)", "band_gap_with_spin_orbit_eV": 2.15, "least_direct_gap_with_spin_orbit_eV": 2.17}, "ground_state": {"method": "r²SCAN+rVV10", "program": "dft", "energy_above_hull_meV_per_atom": 61, "band_gap_eV": 1.63, "band_gap_with_spin_orbit_eV": 1.49, "magnetic_order": "none"}, "notes_on_the_results": {"notes": ["At their nearest, the two edges' k-points lie 0.12 Å⁻¹ apart.", "The remaining notes are on the crystal's structure and ground state.", "Another structure of this formula, one built by analogy with a form of InPa₂Se₆, in space group C2/m too but with its atoms arranged differently, lies 51 meV per atom below the crystal."]}, "run_times": {"this_property": ["HSE06 single point with band energies, 2 runs (9 atoms): 90 s (20 k-points, bands at 3 k-points) and 2.4 min (36 k-points, bands at 7 k-points) on 16 vCPUs (Intel Xeon).", "HSE06+SOC single point with band energies (9 atoms, 20 k-points, bands at 3 k-points): 17 min on 16 vCPUs (Intel Xeon).", "Together these used 5.6 vCPU-hours."]}}